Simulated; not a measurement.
{"formula": "Ra2CrNbO6", "space_group": "Fm-3m", "property": "electric field gradients and quadrupole couplings", "method": {"name": "r²SCAN+U (U = 1 eV on Cr)", "program": "dft", "known_error": "In our tests on 74 crystals, none a known magnet or with a U, 83 quadrupole couplings lay typically 10% from the measured ones, but small ones can be far off, and in four salts with nearly degenerate d orbitals Fe's Mössbauer splittings were mostly 1.6 to 3 times too large."}, "notes": ["The gradients are for atoms at rest. Vzz is the tensor's principal value of largest size. A coupling is the size of eQVzz/h, for the isotope's tabulated quadrupole moment Q (Stone, IAEA, INDC(NDS)-0833, 2021).", "We haven't compared a gradient at Ra with measurement, so the known error doesn't cover it.", "The gradients are those of the magnetic state, whose order, uneven filling of the orbitals or slight distortion can give a site a gradient or an asymmetry that the structure's symmetry forbids. Where it makes a site's atoms differ, the largest is given. An NQR line leaves out the hyperfine field of that order, which would split it.", "The values leave out spin–orbit coupling.", "The remaining notes are on the crystal's structure and ground state.", "Nearly all the compounds of Ra from which the hull is built are copies of like elements' compounds, so a missing competing phase is likelier than usual.", "In our tests on oxides, the gap in r²SCAN with a U missed measured ones by 0.5 eV on average, and was about as often too wide as too narrow.", "r²SCAN+U can choose the wrong magnetic order, or give one to a crystal that really has none."], "caution": "The crystal's structure or ground state is in some doubt; see the notes after the results.", "values": {"sites": {"Ra": {"Vzz_1e21_V_per_m2": -0.029, "asymmetry": 0.0}, "Cr": {"Vzz_1e21_V_per_m2": 0.033, "asymmetry": 0.0, "isotope": "53Cr", "quadrupole_coupling_size_MHz": 0.118, "highest_NQR_line_MHz": 0.059}, "Nb": {"Vzz_1e21_V_per_m2": -0.038, "asymmetry": 0.0, "isotope": "93Nb", "quadrupole_coupling_size_MHz": 0.297, "highest_NQR_line_MHz": 0.05}, "O": {"Vzz_1e21_V_per_m2": 4.93, "asymmetry": 0.01, "Vzz_axis": "along ⟨100⟩ (along its bonds to Cr and Nb)", "isotope": "17O", "quadrupole_coupling_size_MHz": 3.05, "highest_NQR_line_MHz": 0.915}}}, "structure": {"cell": {"a": 8.171}, "sites": [["Ra", "8c", 0.25, 0.25, 0.25], ["Cr", "4a", 0, 0, 0], ["Nb", "4b", 0.5, 0.5, 0.5], ["O", "24e", 0.2528, 0, 0]], "relaxed_in": "r²SCAN+U (U = 1 eV on Cr)", "starting_structure": "a guess, made by putting other elements into a known structure and scaling its cell"}, "ground_state": {"method": "r²SCAN+U", "program": "dft", "energy_above_hull_meV_per_atom": 26, "magnetic_order": "antiferromagnetic"}, "notes_on_the_results": {"notes": ["Among the atoms of O, Vzz lies along 3 different directions.", "By Löwdin's projections, O's p orbital along the axis of Vzz holds 1.59 electrons, and the two across it 1.69 each on average. These counts move charge from anions to cations, so they compare only between sites with like neighbours, and to about 0.03 electron. In our tests an imbalance of under 0.2 electron followed the gradient poorly.", "The remaining notes are on the crystal's structure and ground state.", "The crystal lies 26 meV per atom above another structure of this formula, one built by analogy with a form of Ba₂CrNbO₆, in space group P6_3/mmc.", "In rougher runs, whose k-points may differ, another magnetic order lies only 1.4 meV per Cr above the one that is given, and has a gap in r²SCAN+U that is about 0.5 eV wider."]}, "run_times": {"this_property": ["r²SCAN+U single point with electric field gradients (20 atoms, 216 k-points, spin-polarised): 12 s on 16 vCPUs (AMD EPYC).", "r²SCAN+U single point (20 atoms, 216 k-points, spin-polarised): 15 s on 16 vCPUs (AMD EPYC).", "Together these used 7.2 vCPU-minutes."]}}